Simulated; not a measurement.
{"formula": "La5O2NS4", "space_group": "C2/m", "property": "point defect", "of": {"defect": "interstitial H"}, "method": {"name": "r²SCAN supercell at one k-point, searched from several starting structures in PBEsol, corrected for its size, and set against HSE06's band edges", "program": "VASP 6.6.1, with our DFT code for the band edges and the permittivity, and pydefect 0.10.1 for the correction", "known_error": "Hydrogen's levels were 0.07 eV from measured ones on average in eight semiconductors; formation energies were 0.5 eV off for Schottky and Frenkel pairs, nearly all in halides, and a like calculation of neutral oxygen vacancies was 0.8 eV off."}, "notes": ["Charges from +1 to −1 were calculated, in a supercell of 72 atoms whose images lie 10.0 Å apart. There, at one mean-value k-point, away from Γ, VASP relaxed 15 defect structures with PBEsol, and then, with r²SCAN, the best at each charge that the defect held. A relaxation stops, often at its first step in the second functional, once it is predicted to gain under 4 meV more in the first or 8 meV in the second, and that gain is counted. One that runs out of steps may have up to 50 meV left. The size correction (after Kumagai and Oba) uses a static permittivity of 19 to 21 by axis.", "Only its likeliest places were calculated, so a lower one may have been missed. Only the nearest neighbours are listed, so longer bonds may be left out.", "The remaining notes are on the crystal's structure and ground state.", "The gap in r²SCAN is typically 20 to 30% too narrow, by our tests."], "caution": "Some of these results are doubtful; see the notes after them.", "structure": {"cell": {"a": 15.784, "b": 4.097, "c": 16.79, "beta": 101.04}, "sites": [["La", "4i", 0.0165, 0, 0.1673], ["La", "4i", 0.0778, 0, 0.5933], ["La", "4i", 0.2667, 0, 0.2064], ["La", "4i", 0.3592, 0, 0.5859], ["La", "4i", 0.3756, 0, 0.9755], ["O", "4i", 0.1379, 0, 0.0964], ["O", "4i", 0.4966, 0, 0.0857], ["N", "4i", 0.0728, 0, 0.4504], ["S", "4i", 0.1785, 0, 0.9005], ["S", "4i", 0.2869, 0, 0.4058], ["S", "4i", 0.3424, 0, 0.7567], ["S", "4i", 0.453, 0, 0.2836]], "relaxed_in": "r²SCAN", "starting_structure": "a calculated one from the Materials Project"}, "values": {"host_band_gap_eV": 2.27, "stable_charges": [1, -1], "transition_levels": [{"charges": "+1/-1", "above_valence_band_eV": 1.7, "below_conduction_band_eV": 0.57}], "formation_energy_with_fermi_level_at_valence_band_top_eV": {"+1": -1.17, "-1": 2.24}, "formation_energy_with_fermi_level_in_mid_gap_eV": -0.03, "growth_for_these_energies": {"favours_the_defect": "most", "chemical_potentials_from_elements_at_0_K_eV": {"H": -0.71}, "in_equilibrium_with": ["H₂ gas at 1000 K and 1 bar"]}}, "ground_state": {"method": "r²SCAN", "program": "our DFT code", "energy_above_hull_meV_per_atom": 3, "magnetic_order": "none"}, "notes_on_the_results": {"notes": ["Aligned by the mean electrostatic potential, HSE06's valence-band top lies 0.40 eV below r²SCAN's, and its conduction-band bottom 0.16 eV above r²SCAN's, whose gap is 1.71 eV with the supercell's settings. Unless it is said below, a deep level stays put while those edges move, so its depth changes by that edge's shift.", "The level (+1/−1) takes more than one electron at once (negative U), and there the charge 0 lies 0.53 eV higher by a hydrogen-like estimate.", "At a charge of +1, it has 1 N at 1.04 Å. At a charge of −1, it has 3 La at 2.27 to 2.40 Å and 1 S at 2.77 Å.", "Much of the conduction-band bottom lies on La, whose 4f levels r²SCAN misplaces, so the defect's levels are less sure than usual.", "H₂ is taken as no richer than at 1000 K and 1 bar, and all else is at 0 K. Steam and hydrogen's other gaseous compounds are counted only as solids at 0 K, so in a crystal that hydrogen reduces easily the true formation energy is higher. With the Fermi level less than 1.17 eV above the valence-band top, or less than 0.04 eV below the conduction-band bottom, its energy is below zero, so it would form until it had pushed the Fermi level back."]}, "run_times": {"this_property": ["Our DFT code, r²SCAN single point (24 atoms, 24 k-points): 19 s on 4 vCPUs (Intel Xeon).", "Our DFT code, HSE06 single point with band energies (24 atoms, 24 k-points, bands at 3 k-points): 4.4 min on 32 vCPUs (Intel Xeon).", "Our DFT code, r²SCAN single point with band energies (24 atoms, 40 k-points, bands at 4 k-points): 13 s on 16 vCPUs (Intel Xeon).", "Our DFT code, r²SCAN DFPT Γ-point phonons, permittivity and Born charges with their ground state (24 atoms, 40 k-points, 160-point k-mesh for the field's response in a reduced basis): 66 min on 16 vCPUs (AMD EPYC).", "pydefect, finite-size charge corrections, 15 runs: 1 to 2 s each on 4 vCPUs (AMD EPYC), summing to 25 s.", "Its runs, timed or not, include those on the perfect crystal, and any on an element, but not those behind its hull of competing phases."]}}